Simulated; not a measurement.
{"formula": "LiPuCl5", "space_group": "C2/c", "property": "magnetic ground state among collinear orders", "method": {"name": "r²SCAN+rVV10", "program": "dft", "known_error": "On compounds of Ce, Yb and the actinides in our tests, it told rightly whether a magnet has a net moment or is an antiferromagnet in 29 of 41, and gave moments to 30 of 43 that have no magnetic order."}, "notes": ["The moments are spins alone, and a site's is that within a sphere whose radius is about 0.4 of its atom's shortest bond.", "A label such as Cl2 counts that element's sites, in the structure's order.", "The values with spin–orbit coupling rest on a further run, with no atom moved and the spins started along c. All the others leave it out. A small change in an actinide's spin doesn't show that the coupling matters little.", "A partly filled 5f shell has several states in r²SCAN, and a calculation can end in one that is up to 0.1 eV per atom above the lowest, with another gap and another ranking of the magnetic orders.", "The moments on plutonium are the spins alone, without the orbital moment, which opposes the spin and is usually as large or larger. The real moments on plutonium, and their order, may be quite different, or they may vanish.", "r²SCAN puts the filled 5f levels of plutonium too high and the empty ones too low, so the real gap may be much wider than r²SCAN's, as it was by 1.5 to 2 eV in our tests of three dioxides."], "caution": "Some of these results are doubtful; see the notes after them.", "structure": {"cell": {"a": 10.284, "b": 8.85, "c": 9.936, "beta": 117.7}, "sites": [["Li", "4e", 0, 0.1457, 0.25], ["Pu", "4c", 0.25, 0.25, 0], ["Cl", "4e", 0, 0.6828, 0.25], ["Cl", "8f", 0.1144, 0.3154, 0.1532], ["Cl", "8f", 0.1661, -0.0262, 0.9773]], "relaxed_in": "r²SCAN+rVV10", "starting_structure": "a calculated one from the Alexandria database"}, "values": {"magnetic_order": "ferromagnetic", "kind_of_order_is_decided_in_this_method": false, "net_moment_μB_per_formula_unit": 4.0, "magnetisation_T": 0.23, "site_moments_μB": {"Pu": 3.86, "Cl2": -0.03}, "with_spin_orbit": {"sizes_of_spin_moments_μB": {"Pu": 3.66}, "net_spin_moment_μB_per_formula_unit": 3.85}, "without_it_on_the_same_k_points": {"sizes_of_spin_moments_μB": {"Pu": 3.86}, "net_spin_moment_μB_per_formula_unit": 4.0}, "list_of_orders": [{"order": "parallel spins", "energy_meV_per_magnetic_atom": 0}, {"order": "spins opposed in none of the Pu–Pu pairs at 5.23 Å, all at 6.65 Å and all at 6.78 Å", "energy_meV_per_magnetic_atom": 0.2}, {"order": "spins opposed in none of the Pu–Pu pairs at 5.23 Å, half at 6.65 Å and half at 6.78 Å", "energy_meV_per_magnetic_atom": 0.3}, {"order": "spins opposed in half of the Pu–Pu pairs at 5.23 Å, half at 6.65 Å and none at 6.78 Å", "energy_meV_per_magnetic_atom": 3.1}, {"order": "spins opposed in all of the Pu–Pu pairs at 5.23 Å, all at 6.65 Å and none at 6.78 Å", "energy_meV_per_magnetic_atom": 5.8}]}, "ground_state": {"method": "r²SCAN+rVV10", "program": "dft", "energy_above_hull_meV_per_atom": 70}, "notes_on_the_results": {"notes": ["By their coarse meshes of k-points, the list's energies can be several meV off.", "The magnetic order is undecided, since the lowest states are too close to rank with confidence. One of them has opposed spins and no net moment, and the values are for another. The pairs that Cl bridges at over 140° are Pu–Cl–Pu at 5.23 Å (154°).", "This is the lowest state found from 13 collinear starts. The list's distances and energies, per Pu, are from rougher runs with fewer k-points, on the structure relaxed from parallel spins. With the full k-points, and relaxed only where that promised a gain, the best other state lies 0.2 meV per Pu higher. The gap depends on the order: in r²SCAN+rVV10 and on the same k-points, another state, with opposed spins and no net moment, has a gap that is 0.08 eV wider. The list leaves out further states, from +3.4 up."]}}